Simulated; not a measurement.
{"formula": "La3Cu3Bi4", "space_group": "I-43d", "property": "point defect", "of": {"defect": "interstitial La"}, "method": {"name": "r²SCAN+rVV10 supercell at one k-point, searched from several starting structures in PBEsol, corrected for its size, and set against HSE06's band edges", "program": "VASP 6.6.1, with our DFT code for the band edges and the permittivity, and pydefect 0.10.1 for the correction", "known_error": "This sort of defect wasn't checked systematically, but donors' levels deeper than 0.1 eV were 0.4 eV from measured ones on average, and anion vacancies' 0.6 eV; formation energies were 0.5 eV off for Schottky and Frenkel pairs, nearly all in halides, and a like calculation of neutral oxygen vacancies was 0.8 eV off."}, "notes": ["Charges from +4 to −1 were calculated, in a supercell of 60 atoms whose images lie 10.0 Å apart. There, at one mean-value k-point, away from Γ, VASP relaxed 16 defect structures with PBEsol, and then, with r²SCAN+rVV10, the best at each charge that the defect held. A relaxation stops, often at its first step in the second functional, once it is predicted to gain under 4 meV more in the first or 8 meV in the second, and that gain is counted. One that runs out of steps may have up to 50 meV left. The size correction (after Kumagai and Oba) uses a static permittivity of 28, from our DFT code's perturbation theory with r²SCAN. That functional gives this crystal a direct gap of only 0.49 eV, so the permittivity is a rough one, from a coarse k-mesh that avoids the points of high symmetry.", "The remaining notes are on the crystal's structure and ground state.", "The ground state's band edges weren't searched for again with spin–orbit coupling, so its gap with that may be too wide. The ground state's two gaps alone don't show whether spin–orbit coupling has inverted the bands.", "With spin–orbit coupling a gap in r²SCAN+rVV10 is usually too narrow, unless the bands are inverted, so it needn't be nearer the real one than the gap without."], "caution": "Some of these results are doubtful; see the notes after them.", "values": {"host_band_gap_eV": 0.54, "stable_charges": [4, 3, 2], "further_charges_may_be_stable": true, "transition_levels": [{"charges": "+4/+3", "above_valence_band_eV": 0.25, "below_conduction_band_eV": 0.28}, {"charges": "+3/+2", "above_valence_band_eV": null, "below_conduction_band_eV": null}], "formation_energy_with_fermi_level_at_valence_band_top_eV": {"+4": 5.14, "+3": 5.4, "+2": null}, "formation_energy_with_fermi_level_in_mid_gap_eV": 6.2, "growth_for_these_energies": {"favours_the_defect": "most", "chemical_potentials_from_elements_at_0_K_eV": {"La": -2.56}, "in_equilibrium_with": ["the phases into which the crystal would decompose, in its place", "solid LaBi₂ from our own calculations", "solid LaBi from the Materials Project"]}, "unpaired_electrons": {"+4": 1, "+3": null}}, "structure": {"cell": {"a": 10.024}, "sites": [["La", "12a", 0.375, 0, 0.25], ["Cu", "12b", 0.875, 0, 0.25], ["Bi", "16c", 0.0805, 0.0805, 0.0805]], "relaxed_in": "r²SCAN+rVV10", "starting_structure": "a calculated one from the Materials Project"}, "ground_state": {"method": "r²SCAN+rVV10", "program": "our DFT code", "energy_above_hull_meV_per_atom": 8, "magnetic_order": "none"}, "notes_on_the_results": {"notes": ["Aligned by the mean electrostatic potential, HSE06's valence-band top lies 0.10 eV below r²SCAN+rVV10's, and its conduction-band bottom level with r²SCAN+rVV10's, whose gap is 0.43 eV with the supercell's settings. These values leave out spin–orbit coupling, which narrows the ground state's gap by 0.21 eV. Unless it is said below, a deep level stays put while those edges move, so its depth changes by that edge's shift.", "The level (+3/+2) isn't given: a further electron may well be held like the one before it, but this method can't show how deeply. It isn't known whether the defect can turn negative. At a charge of +3 the electron has a wide orbital made of the band's own states, so that electron's energy is counted from the conduction-band bottom, and moves with it from r²SCAN to HSE06.", "At a charge of +3, with two unpaired electrons, it has 5 Bi at 2.96 to 3.54 Å, 3 La at 3.21 to 3.29 Å and 6 Cu at 3.25 to 3.61 Å, and one Bi atom has moved 1.7 Å away from it. At a charge of +4, with one unpaired electron, it has 5 Bi at 2.92 to 3.45 Å, 5 Cu at 3.24 to 3.49 Å and 3 La at 3.26 to 3.30 Å, and one Bi atom has moved 1.7 Å away from it. At a charge of +1, it has 4 Bi at 2.94 to 3.43 Å, 3 La at 3.14 to 3.31 Å and 5 Cu at 3.15 to 3.44 Å, and one Bi atom has moved 1.8 Å away from it.", "These energies put the crystal 8 meV per atom above its competing phases of other formulas, which is within the functional's error, so it is taken as level with them, which narrows the chemical potentials' range or fixes them. From its element at 0 K, whatever else that would form, it costs 2.56 eV less.", "The following capture's numbers are only for information, and aren't settled, since a carrier has a wide orbital, which so small a cell confines. At a charge of +4 the defect can capture an electron from the conduction-band bottom, which frees 0.28 eV. The atoms then move, by 1.7 amu^½ Å in mass-weighted distance, and give 0.05 eV to phonons, so the emission peaks at 0.23 eV. They relax too little within the cell for the phonons' energy to be told from noise, but by a classical estimate the band is 0.12 eV wide at half its height at 300 K. As it came, that energy is 15 meV, for a Huang–Rhys factor of 3.7, which is only for information. The two states' parabolas cross 0.24 eV up, which is the classical barrier to capture without light. Any error in HSE06's gap passes into these energies.", "Where La has a partly filled d or f shell, its levels are less sure, since r²SCAN misplaces such a shell. The spin isn't settled, since with no unpaired electrons the charge of +3 lies only about 0.05 eV higher than with two. Much of the conduction-band bottom lies on La, whose 4f levels r²SCAN+rVV10 misplaces, so the defect's levels are less sure than usual. That near the valence-band top, and at so high a charge, (+4/+3) may not lie in the gap at all, given the error of the correction for the cell's size.", "These further numbers aren't settled. By r²SCAN+rVV10's own states, at +4, +3, +1 and −1, (+3/+1) lies 0.03 eV below the conduction-band bottom. A carrier in a wide orbital is counted from its band edge there, and moves with it from r²SCAN to HSE06. The energy of so spread an electron depends on the cell. At its one k-point, the perfect crystal's lowest empty level lies 0.42 eV above the conduction-band bottom. With a calculated band mass of 0.3 free-electron masses, a hydrogen-like model would bind the electron at a charge of 0 by under 0.01 eV.", "Whether a charge more negative than +2 is stable isn't known, since that turns on an energy that this method can't give.", "These numbers aren't settled, and are only for information. With the Fermi level at the valence-band top, the formation energy came out at 5.89 eV or less at a charge of +2, 6.42 eV at +1, 6.95 eV or less at 0 and 7.99 eV at −1. A bound isn't a run's energy, but that of the next charge with a weakly bound carrier added.", "The size correction reaches 1.7 eV, so the energy at a charge of +4 is less sure. Each charge's spin was chosen at a k-point that splits degenerate levels, and in PBEsol unless another came close there, so a higher one may be the true one. Only its likeliest places were calculated, so a lower one may have been missed. Only the nearest neighbours are listed, so longer bonds may be left out.", "The remaining notes are on the crystal's structure and ground state.", "In r²SCAN+rVV10, a gap as narrow as this crystal's is often half the real one, or less."]}, "run_times": {"this_property": ["Our DFT code, r²SCAN single point, 2 runs (20 atoms): 20 s (3×3×3 k-mesh) and 39 s (5×5×5 k-mesh) on 4 vCPUs (AMD EPYC).", "Our DFT code, r²SCAN single point with band energies (20 atoms, 4×4×4 k-mesh, bands at 20 k-points): 22 s on 16 vCPUs (AMD EPYC).", "Our DFT code, r²SCAN single point with band energies, 2 runs (20 atoms): 52 s (4×4×4 k-mesh, bands at 9 k-points) and 57 s (32 k-points, bands at 4 k-points) on 4 vCPUs.", "Our DFT code, HSE06 single point with band energies (20 atoms, 3×3×3 k-mesh, bands at 1 k-point): 3.3 min on 16 vCPUs (AMD EPYC).", "Our DFT code, r²SCAN DFPT permittivity and Born charges with their ground state (20 atoms, 3×3×3 k-mesh): 76 s on one H100 GPU.", "Our DFT code, r²SCAN DFPT Γ-point phonons with their ground state (20 atoms, 3×3×3 k-mesh): 2.3 min on one H100 GPU.", "pydefect, finite-size charge corrections, 23 runs: 2 to 4 s each on 4 vCPUs (AMD EPYC), summing to 56 s.", "Its runs, timed or not, include those on the perfect crystal, and any on an element, but not those behind its hull of competing phases."]}}